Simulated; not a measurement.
{"formula": "In3AlAs4", "space_group": "P-43m", "property": "a dopant's or impurity's charge states, levels and formation energy", "of": {"defect": "Zn on In's site"}, "series": ["Guests on In's site in In3AlAs4 (P-43m)", "Zn on In's site in different crystals"], "results": {"r²SCAN+rVV10": {"method": {"name": "r²SCAN+rVV10 supercell at one k-point, searched from several starting structures in PBEsol, corrected for its size, and set against HSE06's band edges, with the energies of the states that are stable or nearly so from a larger supercell of 96 atoms at four k-points", "program": "VASP 6.6.1 for the supercells and the alignment of the band edges, and our DFT code for the host's permittivities, gap in HSE06 and competing phases, with our own scripts for the search, the relaxations and the size correction", "known_error": "As it's run here, 23 levels of single acceptors were 0.20 eV from measured ones on average, or 48% of their mean depth, and mostly too deep. It gave no value for 1 more, which may be the harder ones. The tests of the method as it's run here weren't blind: the calculation, and our rules for which values count, were refined after results on those cases had been seen, though nothing was fitted to them. With earlier builds and no larger supercell, a blind test missed our pass mark on 15 acceptors, whose depths were 0.20 eV from measured ones on average (75% of the mean depth), and mostly too large. Formation energies were checked only for 8 interstitial 3d metals in Si, and were 0.43 eV (16%) from measured ones on average, and mostly too low.", "formation_energies": "They are VASP's, all shifted by under 0.01 eV, which is our DFT code's difference from it on single points at a charge of −1, each with its own elements. That is because VASP's PAW files here are lighter."}, "values": {"host_band_gap_in_HSE06_eV": 1.04, "stable_charges": [0, -1], "transition_levels": [{"charges": "0/-1", "rests_on": "a hydrogen-like model with r²SCAN's band mass", "above_valence_band_eV": 0.04, "below_conduction_band_eV": 0.99, "kind": "shallow acceptor"}], "formation_energy_with_fermi_level_at_valence_band_top_eV": {"0": 0.7, "-1": 0.74}, "formation_energy_with_fermi_level_in_mid_gap_eV": 0.22, "growth_for_these_energies": {"favours_the_defect": "most", "chemical_potentials_from_elements_at_0_K_eV": {"Zn": -0.2, "In": -0.52}, "in_equilibrium_with": ["the phases into which the crystal would decompose, in its place", "solid Zn₃As₂ from the Materials Project", "solid ZnAs₂ from the Materials Project", "solid InAs from the Materials Project"]}}, "bader_charges": {"method": "Bader's partition of r²SCAN+rVV10's density in our DFT code, on VASP's structures and spins, in units of e. They are usually much smaller than formal charges.", "by_the_cell's_charge": {"−1": {"guest": 0.59, "atom_that_it_replaces": 0.84, "nearest_neighbours": [{"element": "As", "count": 4, "mean_charge": -1.15, "in_the_perfect_crystal": -1.15}]}}}, "second_code": {"method": "Our DFT code repeated the stable states in r²SCAN+rVV10 as single points on VASP's structures and spins, with its own PAW files and its own energies of the elements. It then searched each for a lower electronic state, with the spin free and the atoms held. The structures, the band edges, any change in a larger supercell and any hydrogen-like estimate are taken from the first calculation, so those aren't checked.", "formation_energy_from_the_elements_in_mid_gap": {"VASP_eV": 0.54, "dft_eV": 0.54, "difference_as_percent": 0.2}, "search_by_charge": {"−1": "It found no state more than 0.05 eV lower."}}}, "HSE06": {"method": {"name": "HSE06 supercell at one k-point, with the atoms relaxed from where r²SCAN+rVV10 left them after a search in PBEsol, and corrected for its size, with r²SCAN+rVV10's changes of energy in a larger supercell of 96 atoms at four k-points", "program": "Our DFT code, after the semilocal runs in VASP 6.6.1, with our own scripts for the search, the relaxations and the size correction", "known_error": "As it's run here, 22 levels of single acceptors were 0.12 eV from measured ones on average, or 29% of their mean depth. It gave no value for 2 more, which may be the harder ones. The tests of the method as it's run here weren't blind: the calculation, and our rules for which values count, were refined after results on those cases had been seen, though nothing was fitted to them."}, "values": {"host_band_gap_eV": 1.04, "stable_charges": [0, -1], "transition_levels": [{"charges": "0/-1", "rests_on": "a hydrogen-like model with r²SCAN's band mass", "above_valence_band_eV": 0.04, "below_conduction_band_eV": 0.99, "kind": "shallow acceptor"}]}}, "DD-RSH-CAM": {"method": {"name": "DD-RSH-CAM supercell at one k-point, with the atoms relaxed from where r²SCAN+rVV10 left them after a search in PBEsol, and corrected for its size, with r²SCAN+rVV10's changes of energy in a larger supercell of 96 atoms at four k-points", "program": "Our DFT code, after the semilocal runs in VASP 6.6.1, with our own scripts for the search, the relaxations and the size correction", "known_error": "As it's run here, 20 levels of single acceptors were 0.53 eV from measured ones on average, or 122% of their mean depth, and mostly too deep. We count that as a miss. It gave no value for 4 more, which may be the harder ones. The tests of the method as it's run here weren't blind: the calculation, and our rules for which values count, were refined after results on those cases had been seen, though nothing was fitted to them."}, "values": {"host_band_gap_eV": 1.15, "stable_charges": [0, -1], "transition_levels": [{"charges": "0/-1", "rests_on": "a hydrogen-like model with r²SCAN's band mass", "above_valence_band_eV": 0.04, "below_conduction_band_eV": 1.11, "kind": "shallow acceptor"}]}}}, "agreement": "The functionals r²SCAN+rVV10, HSE06 and DD-RSH-CAM agree that this defect can turn negative (an acceptor level), and that it is stable at a charge of 0 and −1. A level counts here however deep it is, and needn't dope the crystal. The one level that can be compared is (0/−1): r²SCAN+rVV10, HSE06 and DD-RSH-CAM make it shallow by the same hydrogen-like model, and differ by 1% of the gap. These results aren't independent: the hybrids start from r²SCAN+rVV10's structures and spins, or from each other's, and try no other charge, and r²SCAN+rVV10 takes HSE06's band edges.", "formation_energy_from_the_elements_in_mid_gap": {"about": "The guest comes from its element at 0 K, and any atom that it replaces returns to its own, so no compound limits their chemical potentials. The Fermi level is in the middle of HSE06's gap, and each method has its own lowest charge there. The elements have r²SCAN's structures and magnetic orders in each method, but for weak moments and moves worth under 0.05 eV, and any change that r²SCAN found in a larger supercell is added in each. Unless it's noted otherwise, the r²SCAN and rev-vdW-DF2 values are VASP's, shifted by our DFT code's difference from it on single points in r²SCAN. The HSE06 value comes from the same code and supercells as its levels, with no dispersion forces. The rev-vdW-DF2 value comes from single points in VASP on r²SCAN's structures and spins, at each charge within 0.5 eV of the lowest in r²SCAN. HSE06's and rev-vdW-DF2's formation energies haven't been checked against measurements.", "r²SCAN+rVV10": {"program": "VASP, shifted towards our DFT code", "charge": -1, "energy_eV": 0.54}, "HSE06": {"program": "our DFT code", "charge": -1, "energy_eV": 0.44, "by_charge_with_fermi_level_at_valence_band_top_eV": {"−1": 0.96}}, "rev-vdW-DF2": {"program": "VASP, shifted towards our DFT code", "charge": -1, "energy_eV": 0.23}, "agreement": {"on_the_sign": "they agree", "spread_eV": 0.31, "spread_as_percent_of_the_mean_size": 77}}, "explaining_quantities": {"about": "These are for the first supercell, and the charges that came out stable, except those whose energy is only an estimate. Each functional relaxes from the last one's structure, and stops once it's predicted to gain under 8 meV more (16 in r²SCAN, after its first step), so distances may be a few hundredths of an Å off its own minimum, or still the last one's. One k-point can split bonds that should be equal, by as much as 6% for a soft centre in a narrow gap, and so a splitting of that size doesn't show a real distortion. A guest's move off its site may be false too. Orbitals are Kohn–Sham ones at the supercell's one k-point, which misses the band edges, and count from that functional's own valence-band top with no correction for the cell's charge, so they aren't transition levels. The nearest atoms needn't all be bonded.", "host_band_edges_on_r²SCAN+rVV10's_structure_with_the_mean_potentials_aligned": {"r²SCAN+rVV10": {"valence_band_top_eV": 0.0, "conduction_band_bottom_eV": 0.74}, "HSE06": {"valence_band_top_eV": -0.17, "conduction_band_bottom_eV": 0.87}}, "host_static_permittivity_in_r²SCAN_principal_values": [13.6, 13.6, 13.6], "r²SCAN+rVV10": {"moments_and_shares": "within VASP's atomic spheres", "nearest_atoms_of_the_replaced_atom_Å": {"As": [2.62, 2.62, 2.62, 2.63]}, "by_charge": {"-1": {"no_atom_moved_in_this_functional": true, "nearest_atoms_Å": {"As": [2.45, 2.45, 2.45, 2.45]}, "guest_off_its_site_Å": 0.01, "largest_move_of_a_host_atom_Å": 0.18, "the_cell's_moment_μB": 0, "highest_filled_orbital": {"eV": -0.34, "percent_on_the_guest": 5}, "lowest_empty_orbital": {"eV": 2.15, "percent_on_the_guest": 1}}}}, "HSE06": {"moments_and_shares": "Hirshfeld's and Voronoi's, in our DFT code", "nearest_atoms_of_the_replaced_atom_Å": {"As": [2.62, 2.62, 2.62, 2.63]}, "by_charge": {"-1": {"nearest_atoms_Å": {"As": [2.48, 2.48, 2.48, 2.48]}, "guest_off_its_site_Å": 0.0, "largest_move_of_a_host_atom_Å": 0.15, "the_cell's_moment_μB": 0, "highest_filled_orbital": {"eV": -0.38, "percent_on_the_guest": 4}, "lowest_empty_orbital": {"eV": 2.51, "percent_on_the_guest": 1}}}}, "DD-RSH-CAM": {"moments_and_shares": "Hirshfeld's and Voronoi's, in our DFT code", "nearest_atoms_of_the_replaced_atom_Å": {"As": [2.62, 2.62, 2.62, 2.63]}, "by_charge": {"-1": {"nearest_atoms_Å": {"As": [2.49, 2.49, 2.49, 2.49]}, "guest_off_its_site_Å": 0.01, "largest_move_of_a_host_atom_Å": 0.14, "the_cell's_moment_μB": 0, "highest_filled_orbital": {"eV": -0.37, "percent_on_the_guest": 4}, "lowest_empty_orbital": {"eV": 2.54, "percent_on_the_guest": 1}}}}}, "structure": {"host": {"relaxed_in": "r²SCAN+rVV10", "relaxed_by": "our DFT code", "cell": {"a": 5.973}, "sites": [["In", "3c", 0, 0.5, 0.5], ["Al", "1a", 0, 0, 0], ["As", "4e", 0.2392, 0.2392, 0.2392]], "starting_structure": "an ordered model of a disordered alloy, made by putting other elements into a structure from the Materials Project or the Crystallography Open Database and relaxing it with the learned potential PET-OMat"}, "defect_in_r²SCAN+rVV10": {"supercell_vectors_Å": [[-5.973, -5.973, 5.973], [-5.973, 5.973, 5.973], [-5.973, 0.0, -11.945]], "the_16_nearest_atoms_from_the_guest_by_charge_Å": {"-1": [["As", -1.32, 1.45, -1.46], ["As", 1.32, 1.45, 1.46], ["As", 1.31, -1.47, -1.46], ["As", -1.32, -1.47, 1.46], ["In", -2.94, 2.93, -0.03], ["In", 2.94, 2.93, 0.03], ["In", 2.93, 0.02, 2.94], ["In", -2.94, 0.01, -2.94], ["In", 2.94, -0.05, -2.95], ["Al", 0.01, 2.94, 2.95], ["Al", -0.02, 2.94, -2.95], ["In", -2.94, -0.05, 2.95], ["In", 2.94, -2.96, -0.04], ["In", -2.94, -2.96, 0.04], ["Al", 0.03, -2.97, -2.95], ["Al", -0.04, -2.97, 2.95]]}}}, "notes": {"on all the methods": ["Charges from +1 to −1 were calculated, in a supercell of 48 atoms whose images lie 10.3 Å apart. There, at one mean-value k-point, away from Γ, VASP relaxed 14 defect structures with PBEsol, and then, with r²SCAN+rVV10, the best at each charge that the defect held. A relaxation stops, often at its first step in the second functional, once it is predicted to gain under 4 meV more in the first or 8 meV in the second (16 after its first step), and that gain is counted. One that runs out of steps may have up to 50 meV left. The size correction (after Kumagai and Oba) uses a static permittivity of 13.6. Of the structures in PBEsol, 4 began from random distortions, at a charge of −1. Where PBEsol left other forms near the best there, the lowest few were relaxed in r²SCAN+rVV10 too. That stage found no clearly lower state that is counted.", "Only the nearest neighbours are listed, so longer bonds may be left out.", "Every value leaves out spin–orbit coupling, which in r²SCAN+rVV10 narrows the host's gap by 0.10 eV (14%).", "The host was relaxed with its symmetry kept. On a coarser k-mesh that both codes took, VASP's gap with the supercell's PAW files differs from our DFT code's in HSE06 by −0.013 eV (−1.3%), and in DD-RSH-CAM by −0.074 eV (−6.4%). The conduction-band bottom is set by our DFT code's gap, so depths below it from VASP's cells would change by as much against VASP's own.", "DD-RSH-CAM's share of exact exchange comes from the electronic permittivity in r²SCAN, and wasn't made self-consistent. Fitted to the screening in the random-phase approximation on r²SCAN's bands, its inverse range is 1.17 Å⁻¹.", "The search can still miss a lower structure. In 91 settled defects of a random sample, twelve further random starting structures at each charge that they held lowered the least energy at some Fermi level by over 0.1 eV in 11, in r²SCAN's first supercell. The median of those falls was 0.4 eV (17% of the gap), and the largest 1.9 eV. Counting unstable charges too, 27 of 424 states fell by over 0.1 eV. This record's values include no such further random structures.", "To scale any error here, 0.1 eV is 9.6% of this crystal's gap in HSE06. The tests and other runs of ours that the methods' notes cite mostly used earlier builds of the programs."], "on r²SCAN+rVV10": ["Aligned by the mean electrostatic potential, HSE06's valence-band top lies 0.17 eV below r²SCAN+rVV10's, and its conduction-band bottom 0.13 eV above r²SCAN+rVV10's, whose gap is 0.74 eV with the supercell's settings. Unless it is said below, a deep level stays put while those edges move, so its depth changes by that edge's shift.", "With r²SCAN+rVV10, VASP also relaxed the states that are stable or nearly so in a larger supercell, of 96 atoms whose images lie 14.6 Å apart, and corrected them likewise. That changed their energies by −0.01 eV at −1. In that cell they and the perfect crystal were last relaxed with four k-points in place of one, which by itself changed their energies by up to 0.01 eV. The results include those changes, while the structures are the first cell's. Any other charge takes the change of the nearest one that was repeated. Counting from the valence-band top, the first cell alone gave (0/−1) shallow, about 0.043 eV from the valence-band top by a hydrogen-like model.", "The level (0/−1) is shallow: no deeper state of its hole was found by a search that began in PBEsol, and a hydrogen-like model with a calculated band mass of 0.59 free-electron masses binds it by roughly 0.043 eV.", "At a charge of −1, it has 4 As at 2.45 Å, where In had 4 As at 2.63 Å.", "These energies put the crystal 8 meV per atom above its competing phases of other formulas, which is within the functional's error, so it is taken as level with them, which narrows the chemical potentials' range or fixes them.", "With the Fermi level at the valence-band top, the formation energy is 1.86 eV at a charge of +1. By these runs that charge is never stable, and in a larger cell the defect may not keep it.", "With the Fermi level less than 0.30 eV below the conduction-band bottom its energy is below zero, so it would form until it had pushed the Fermi level back.", "The chemical potentials rest on energies at 0 K in r²SCAN+rVV10, by our DFT code, of the elements, the host and any competing phases, each relaxed within its symmetry and searched for lower magnetic states in small cells. Those phases were picked from lists of known and predicted crystals by earlier calculations and learned potentials' estimates, so one may have been missed. Unmeasured cells that seem to be only the host with a little of the guest weren't counted."], "on HSE06": ["Our DFT code then relaxed the perfect cell and three of the defect's structures in HSE06, on the same lattice but without dispersion forces. The perfect cell's atoms hardly moved. The valence-band top and the gap of 1.04 eV are HSE06's by our DFT code for the crystal's own cell, whose atoms were relaxed likewise, but on a k-mesh and with its symmetry kept. That hardly changed the gap.", "At each structure's end our DFT code searched for a lower electronic state, with the net spin free. The atoms were held in that search, so it can miss a state that is lower only once they have moved. For the states that count it found none more than 0.03 eV lower.", "With r²SCAN+rVV10, VASP also relaxed the states that are stable or nearly so in a larger supercell, of 96 atoms whose images lie 14.6 Å apart, and corrected them likewise. That changed their energies by −0.01 eV at −1. In that cell they and the perfect crystal were last relaxed with four k-points in place of one, which by itself changed their energies by up to 0.01 eV. HSE06 wasn't run in that cell, and its energies at those charges are given the same changes. Any other charge takes the change of the nearest one that was repeated.", "As the Fermi level rises through the gap, the defect's charge goes from 0 to −1. (0/−1) is shallow: no deeper state of its hole was found, and a hydrogen-like model with a calculated band mass of 0.59 free-electron masses binds it by roughly 0.043 eV. No positive state was found to be stable in the gap (though the crossing (+1/−1) lies only 0.50 eV inside the valence band).", "Counting from the valence-band top, the study from r²SCAN+rVV10's energies, in the same gap, has (0/−1) shallow, about 0.043 eV from the valence-band top by a hydrogen-like model.", "At a charge of −1, it has 4 As at 2.48 Å, where In had 4 As at 2.63 Å.", "The defect's own relaxation in HSE06 gained 0.06 eV at +1, 0.03 eV at 0 and 0.02 eV at −1.", "A shallow level's depth isn't the hybrid's own, since the model takes the mass and permittivity that the study in r²SCAN used."], "on DD-RSH-CAM": ["Our DFT code then relaxed the perfect cell and three of the defect's structures in DD-RSH-CAM, on the same lattice but without dispersion forces. The perfect cell's atoms hardly moved. The valence-band top and the gap of 1.15 eV are DD-RSH-CAM's by our DFT code for the crystal's own cell, whose atoms were relaxed likewise, but on a k-mesh and with its symmetry kept. That hardly changed the gap. DD-RSH-CAM's share of exact exchange falls from 100% at short range to 9% at long range, which is the inverse of the crystal's electronic permittivity, and is half way between at 0.4 Å.", "At each structure's end our DFT code searched for a lower electronic state, with the net spin free. The atoms were held in that search, so it can miss a state that is lower only once they have moved. For the states that count it found none more than 0.03 eV lower.", "With r²SCAN+rVV10, VASP also relaxed the states that are stable or nearly so in a larger supercell, of 96 atoms whose images lie 14.6 Å apart, and corrected them likewise. That changed their energies by −0.01 eV at −1. In that cell they and the perfect crystal were last relaxed with four k-points in place of one, which by itself changed their energies by up to 0.01 eV. DD-RSH-CAM wasn't run in that cell, and its energies at those charges are given the same changes. Any other charge takes the change of the nearest one that was repeated.", "As the Fermi level rises through the gap, the defect's charge goes from 0 to −1. (0/−1) is shallow: no deeper state of its hole was found, and a hydrogen-like model with a calculated band mass of 0.59 free-electron masses binds it by roughly 0.043 eV. No positive state was found to be stable in the gap (though the crossing (+1/−1) lies only 0.49 eV inside the valence band).", "Counting from the valence-band top, the study from r²SCAN+rVV10's energies, in HSE06's gap of 1.0 eV, has (0/−1) shallow, about 0.043 eV from the valence-band top by a hydrogen-like model.", "At a charge of −1, it has 4 As at 2.49 Å, where In had 4 As at 2.63 Å.", "The defect's own relaxation in DD-RSH-CAM gained 0.03 eV at +1, 0.05 eV at 0 and 0.04 eV at −1.", "A shallow level's depth isn't the hybrid's own, since the model takes the mass and permittivity that the study in r²SCAN used."]}, "run_times": ["HSE06 single point, with a search for lower states, in our DFT code (48 atoms): 138 s on 8 vCPUs (AMD EPYC).", "HSE06 relaxation, with a search for lower states, in our DFT code, 4 runs (48 atoms): 60 to 373 s each on 8 vCPUs (AMD EPYC, Intel Xeon).", "HSE06 band edges of the host in our DFT code (8 atoms): 7 s on 16 vCPUs (AMD EPYC).", "HSE06 relaxation of the host's own cell in our DFT code (8 atoms): 22 s on 8 vCPUs (Intel Xeon).", "HSE06 band edges of the host in our DFT code (8 atoms): 18 s on 8 vCPUs (AMD EPYC).", "DD-RSH-CAM single point, with a search for lower states, in our DFT code (48 atoms): 179 s on 8 vCPUs (AMD EPYC).", "DD-RSH-CAM relaxation, with a search for lower states, in our DFT code, 4 runs (48 atoms): 82 to 852 s each on 8 vCPUs (AMD EPYC, Intel Xeon).", "DD-RSH-CAM band edges of the host in our DFT code (8 atoms): 8 s on 16 vCPUs (AMD EPYC).", "DD-RSH-CAM relaxation of the host's own cell in our DFT code (8 atoms): 57 s on 8 vCPUs (Intel Xeon).", "DD-RSH-CAM band edges of the host in our DFT code (8 atoms): 63 s on 8 vCPUs (Intel Xeon).", "HSE06 single point of a reference in our DFT code, 2 runs (1 to 2 atoms): 15 s each on 8 vCPUs (AMD EPYC).", "r²SCAN+rVV10 single point, with a search for lower states, in our DFT code, 2 runs (48 atoms): 31 to 38 s each on 8 vCPUs (AMD EPYC).", "r²SCAN+rVV10 single point of a reference in our DFT code, 2 runs (1 to 2 atoms): 3 to 4 s each on 8 vCPUs (AMD EPYC)."]}